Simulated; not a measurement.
{"formula": "AsS2", "space_group": "C2", "property": "effective masses", "method": {"name": "r²SCAN+rVV10 without spin–orbit coupling or phonons, as the bare bands' conductivity masses, averaged over each edge's carriers at 300 K", "program": "The DFT code and BoltzTraP2 26.3.1", "known_error": "In our tests against HSE06 with spin–orbit coupling, r²SCAN's mean masses were 8% off for the electrons of 12 semiconductors and 13% off for the holes of nine, which were mostly too light."}, "notes": ["The layers lie in the ab plane.", "A carrier's mass is the harmonic mean over directions.", "The distance to the next band is the least at one k-point, among the states within 0.1 eV of the edge.", "Coordinates of k are in the reciprocal axes of the conventional cell.", "The remaining notes are on the crystal's structure and ground state.", "The gap in r²SCAN+rVV10 is typically 20 to 30% too narrow, by our tests."], "caution": "Some of these results are doubtful; see the notes after them.", "values": {"electron_mass_mₑ": 1.2, "electron_masses_by_direction_mₑ": {"at 10° from the normal to the ab plane": 0.89, "along b": 1.1, "at 10° from a": 1.8}, "electron_mass_within_layers_mₑ": 1.4, "electron_density_of_states_mass_mₑ": 1.5, "effective_density_of_conduction_states_at_300_K_per_cm3": 4.5e+19, "conduction_bottom_at": "zone-boundary point k = (1, 0, −0.5)", "distance_to_the_next_conduction_band_eV": 0.06, "hole_mass_mₑ": 0.68, "hole_masses_by_direction_mₑ": {"along b": 0.45, "along a": 0.5, "normal to the ab plane": 5.8}, "hole_mass_within_layers_mₑ": 0.47, "hole_density_of_states_mass_mₑ": 1.5, "effective_density_of_valence_states_at_300_K_per_cm3": 4.7e+19, "valence_top_at": "near k = (1, 0.25, 0)", "distance_to_the_next_valence_band_eV": 0.02}, "structure": {"cell": {"a": 14.36, "b": 4.114, "c": 11.344, "beta": 122.79}, "sites": [["As", "4c", 0.1321, 0, 0.4415], ["As", "4c", 0.1837, 0.9013, 0.0598], ["S", "4c", 0.031, 0.2404, 0.9368], ["S", "4c", 0.0848, 0.3411, 0.5635], ["S", "4c", 0.1711, 0.7656, 0.8589], ["S", "4c", 0.207, 0.3655, 0.3583]], "relaxed_in": "r²SCAN+rVV10", "starting_structure": "a calculated one from the Open Quantum Materials Database"}, "ground_state": {"method": "r²SCAN+rVV10", "program": "dft", "energy_above_hull_meV_per_atom": 16, "magnetic_order": "none"}, "notes_on_the_results": {"notes": ["HSE06 puts the conduction bottom near k = (0.67, 0, −0.33), so the electrons' masses may differ from these."]}, "run_times": {"this_property": ["r²SCAN+rVV10 single point with band energies, 5 runs (12 atoms, 36 k-points): from 9 s (bands at 58 k-points) to 23 s (bands at 320 k-points) on 16 vCPUs (AMD EPYC), summing to 93 s.", "r²SCAN+rVV10 single point with band energies, 2 runs (12 atoms, 36 k-points): 10 s (bands at 2 k-points) and 13 s (bands at 20 k-points) on 4 vCPUs (AMD EPYC).", "BoltzTraP2, band interpolation and Boltzmann transport (12 atoms, 5 bands, 582 irreducible k-points): 32 s on 4 vCPUs (AMD EPYC).", "Together these used 28 vCPU-minutes."]}}